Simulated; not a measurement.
{"formula": "La3Cu3Sb4", "space_group": "I-43d", "property": "point defect", "of": {"defect": "Sn on Sb's site"}, "method": {"name": "HSE06 supercell at one k-point, with the atoms held where r²SCAN left them after a search in PBEsol, and corrected for its size", "program": "VASP 6.6.1, with our DFT code for the band gap and the permittivities, our DFT code for the step to the valence-band top, and pydefect 0.10.1 for the correction", "known_error": "Only two deep acceptors' levels were checked, which were 0.06 and 0.13 eV deeper than measured. Any check of this hybrid's levels against measurement, here or in the notes, used r²SCAN's step from the supercell's highest filled level to the valence-band top. None was repeated with the hybrid's own step, which is used here. That step is calculated in our DFT code, and is taken to be the same in VASP."}, "notes": ["Charges from +1 to −1 were calculated, in a supercell of 60 atoms whose images lie 9.9 Å apart. There, at one mean-value k-point, away from Γ, VASP relaxed eight defect structures with PBEsol, and then, with r²SCAN, the best at each charge that the defect held. A relaxation stops, often at its first step in the second functional, once it is predicted to gain under 4 meV more in the first or 8 meV in the second, and that gain is counted. One that runs out of steps may have up to 50 meV left. The size correction (after Kumagai and Oba) uses a static permittivity of 25, from our DFT code's perturbation theory with r²SCAN. That functional gives this crystal a direct gap of only 0.43 eV, so the permittivity is a rough one, from a coarse k-mesh that avoids the points of high symmetry.", "Only the nearest neighbours are listed, so longer bonds may be left out."], "caution": "Some of these results are doubtful; see the notes after them.", "values": {"host_band_gap_eV": 0.54, "stable_charges": [0, -1], "transition_levels": [{"charges": "0/-1", "above_valence_band_eV": null, "below_conduction_band_eV": null}]}, "structure": {"cell": {"a": 9.888}, "sites": [["La", "12a", 0.375, 0, 0.25], ["Cu", "12b", 0.875, 0, 0.25], ["Sb", "16c", 0.0779, 0.0779, 0.0779]], "relaxed_in": "r²SCAN", "starting_structure": "a calculated one from the Materials Project"}, "ground_state": {"method": "r²SCAN", "program": "our DFT code", "energy_above_hull_meV_per_atom": 0, "magnetic_order": "none"}, "notes_on_the_results": {"notes": ["VASP then ran HSE06 on two of the defect's structures and on the perfect cell, with the atoms held. Those are the states that were stable in r²SCAN or might become so, and the hybrid hasn't tested any other charge. The valence-band top is the perfect cell's highest level, moved by HSE06's own step from its k-point to the true top, and the gap of 0.5 eV is HSE06's by our DFT code. These values leave out spin–orbit coupling, which narrows the ground state's gap by 0.10 eV. The step from the perfect cell's highest filled level to the valence-band top is 0.20 eV, by two HSE06 runs in our DFT code on r²SCAN's structures: the perfect supercell at its one k-point, and the crystal's own cell on a k-mesh. Having only one k-point shifts that level, usually downwards through the exact exchange, and counting the step from it cancels that error.", "A carrier is widely spread in the hybrid. In so small a cell its exchange with itself and the size correction then make its level too deep, so that isn't settled. In our tests such acceptors came out 0.15 to 0.35 eV deeper than measured.", "As the Fermi level rises through the gap, the defect's charge goes from 0 to −1. (0/−1) isn't settled, and came out 0.07 eV above the valence-band top and 0.46 eV below the conduction-band bottom. No positive state was found to be stable in the gap.", "Counting from the valence-band top, the study from r²SCAN's energies, in the same gap, has (0/−1) shallow, about 0.022 eV from the valence-band top by a hydrogen-like model.", "At a charge of −1, it has 3 Cu at 2.74 Å and 6 La at 3.35 to 3.44 Å, where Sb had 3 Cu at 2.74 Å and 6 La at 3.36 to 3.48 Å. At a charge of 0, with one unpaired electron, it has 3 Cu at 2.73 to 2.76 Å and 6 La at 3.35 to 3.46 Å, where Sb had 3 Cu at 2.74 Å and 6 La at 3.36 to 3.48 Å.", "At a charge of 0 a carrier has a wide orbital, which in so small a cell gains up to 0.09 eV too much by exchange with itself, so it may be bound that much less.", "Much of the conduction-band bottom lies on La, whose 4f levels r²SCAN misplaces, so the defect's levels are less sure than usual.", "The remaining notes are on the crystal's structure and ground state.", "The ground state's band edges weren't searched for again with spin–orbit coupling, so its gap with that may be too wide.", "In r²SCAN, a gap as narrow as this crystal's is often half the real one, or less."]}, "run_times": {"this_property": ["Our DFT code, r²SCAN single point (20 atoms, 3×3×3 k-mesh): 12 s on 4 vCPUs (Intel Xeon 6975P-C).", "Our DFT code, HSE06 single point with band energies (20 atoms, 32 k-points, bands at 1 k-point): 5.2 min on 16 vCPUs (Intel Xeon).", "Our DFT code, r²SCAN single point with band energies (20 atoms, 4×4×4 k-mesh, bands at 4 k-points): 39 s on 4 vCPUs (Intel Xeon).", "Our DFT code, r²SCAN DFPT permittivity and Born charges with their ground state (20 atoms, 3×3×3 k-mesh): 15 min on 16 vCPUs (Intel Xeon).", "Our DFT code, r²SCAN DFPT Γ-point phonons with their ground state (20 atoms, 3×3×3 k-mesh): 24 min on 16 vCPUs (AMD EPYC).", "pydefect, finite-size charge corrections, 10 runs: 2 to 3 s each on 4 vCPUs (AMD EPYC), summing to 22 s.", "Our DFT code, HSE06 single point of the perfect supercell for the step to the valence-band top (60 atoms, 1 k-point): 50 s on 16 vCPUs (Intel Xeon).", "Our DFT code, HSE06 single point with band edges for the step to the valence-band top (20 atoms, 64 k-points): 2.1 min on 16 vCPUs (Intel Xeon).", "Its runs, timed or not, include those on the perfect crystal, and the semilocal search for the defect's structures."]}}